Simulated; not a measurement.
{"material": "amorphous SiO₂/largely crystalline HfO₂ with an oxide layer of 75% W and 25% Ge", "family": "dipole layers between amorphous silica and largely crystalline hafnia", "design": {"dopant": "W", "codopant": "Ge", "share": 25}, "added_cations_1e14_per_cm2": {"Ge": 1.81, "W": 5.44}, "method": "Learned potentials made this structure. NEP89 quenched the two films, and PET-MAD relaxed them, and then, with every mass set to 25 u, melted the middle of the stack at 5000 K, held it at 3200 K for 4.5 ps, cooled it to 1400 K in 9 ps and then to 100 K, and relaxed it. r²SCAN at 500 eV (PAW, Γ point, dipole correction) then relaxed it for up to 12 steps, towards 0.12 eV/Å. Atoms tagged 0 stayed where the potentials put them, and those tagged 2 moved as one body. The undoped stacks' and crystalline oxides' values were calculated beforehand in the DFT code, with the same PAW files. A threshold shift is the vacuum step of a blank, which is the same stack with a layer of HfO₂, less this stack's.", "check_against_measurements": "This method missed its check: for six elements, differences between mean shifts were 0.32 V off, where 0.25 was allowed and predicting no change gives 0.44. That supports a large change's direction, and not its size. The other quantities are unchecked. No measured shift was compared for Ge. No measured shift was compared for W.", "limits": "There is no silicon channel, gate metal or fixed charge, and the layer was put at the interface by hand. The potentials have no explicit long-range electrostatics. PET-MAD's energies favour large dipoles more than r²SCAN's do, so it probably exaggerates differences between layers. The slab's free faces can set its gap. The melt's height is fixed by an assumed volume for each oxide, which the added thickness mostly repeats.", "note": "This is one small glass. Its step scatters from glass to glass by 0.6 to 1.2 V, depending on the layer, so only the mean of many is a prediction. A state's shares are as the DFT code divides it among the atoms, and another division would give other shares.", "zero_of_the_shifts": "The blank only adds HfO₂ to HfO₂, which should shift nothing, yet its vacuum step lies 0.26 ± 0.05 V from that of the stack with no layer, for an unknown cause. So the zero of these shifts is unsure by about that much, and those from the blank were mostly more negative than the measured ones.", "threshold_shift_of_all_cells_V": {"mean": -0.291, "standard_error": 0.09, "cells": 120, "mean_from_the_stack_with_no_layer": -0.028}, "r2SCAN": {"vacuum_step_hafnia_less_silica_eV": 0.12, "slab_gap_eV": 2.58, "highest_filled_state_shares": {"Si": 0.0, "O": 0.93, "Hf": 0.06, "W": 0.0, "Ge": 0.0}, "lowest_empty_state_shares": {"Si": 0.01, "O": 0.39, "Hf": 0.05, "W": 0.55, "Ge": 0.0}, "threshold_shift_V": -1.386, "largest_force_left_eV_per_angstrom": 0.111, "dopants": {"Ge": {"effective_coordination_number": 4.38, "oxygen_bond_angstrom": 1.779, "share_of_its_oxygens_on_Si": 0.56, "share_of_its_oxygens_on_Hf": 0.56}, "W": {"effective_coordination_number": 4.48, "oxygen_bond_angstrom": 1.827, "share_of_its_oxygens_on_Si": 0.12, "share_of_its_oxygens_on_Hf": 0.62}}, "Si_O_Si_bridges": 42, "oxygens_on_one_Si": 12, "O_O_bonds": 0}, "structure_from_the_learned_potentials": {"cell_angstrom": [10.5, 10.5, 30.0], "elements": "Si O Si O O O O O O Si O O Si O O O Si O O O Si O O O Si O O O O O Si O Si Si Si Si Si Si O O O O O Si Si O O O Si O O Si O Si Si O O Si O Si O O O O Si O O O O O Si O O O O Hf O O O O Hf O O Hf O Hf Hf O O O O O Hf O Hf O Hf O Hf Hf Hf O Hf O Hf O Hf O Hf O O Hf O O Hf O Hf O O O O O O Hf Hf Hf Hf O O O O Hf O O O O O O O O O Hf O O O O O W Ge O O O O O Ge W O W O O W O O O W O W O O O O O O O", "tags": "110101100111101110000000111110101111000111001001001010011001101110010001122221121222121211112112111212122211222112112211121112211222222211112212111111111111111111111111111111", "positions_angstrom": [[4.914, 3.632, 17.806], [0.364, 0.13, 14.384], [9.562, 9.841, 6.327], [10.446, 8.615, 11.497], [8.583, 8.67, 5.719], [9.922, 2.912, 11.537], [2.348, 9.104, 12.631], [3.155, 3.699, 7.883], [9.185, 4.072, 5.623], [4.346, 5.072, 11.314], [3.747, 10.046, 9.885], [9.486, 0.418, 11.424], [7.591, 8.703, 9.401], [2.905, 9.26, 7.615], [2.274, 7.889, 10.039], [6.055, 3.083, 9.939], [2.462, 9.336, 9.222], [1.441, 1.63, 7.318], [7.373, 2.01, 5.802], [2.531, 6.176, 7.332], [7.741, 3.559, 6.254], [5.068, 5.57, 7.612], [2.299, 7.861, 5.392], [6.284, 1.317, 8.074], [5.16, 10.016, 10.655], [1.323, 2.786, 9.628], [9.088, 9.275, 9.384], [4.78, 3.593, 11.929], [3.866, 7.574, 17.73], [8.574, 0.166, 7.344], [6.572, 5.893, 18.6], [7.752, 3.458, 7.909], [1.935, 5.192, 12.936], [7.083, 2.435, 8.913], [5.835, 2.458, 11.432], [8.729, 1.854, 11.255], [7.122, 0.737, 6.817], [2.515, 6.272, 5.715], [0.587, 4.054, 7.338], [1.737, 3.992, 11.883], [5.213, 0.964, 11.37], [3.651, 5.252, 9.827], [2.121, 0.061, 5.414], [1.067, 1.28, 5.749], [6.279, 7.432, 11.651], [4.037, 5.784, 5.238], [10.129, 0.573, 5.415], [1.064, 10.138, 9.635], [3.575, 5.255, 8.167], [0.416, 9.106, 6.839], [7.365, 2.278, 12.063], [7.108, 8.424, 6.418], [6.921, 7.317, 13.145], [5.492, 5.781, 6.052], [1.964, 9.177, 6.289], [6.455, 9.823, 9.696], [8.348, 1.005, 14.731], [1.657, 3.068, 8.054], [7.347, 8.009, 7.978], [1.002, 2.766, 11.205], [7.49, 7.649, 10.618], [6.373, 9.893, 6.259], [3.422, 5.699, 12.507], [1.596, 1.423, 11.993], [10.16, 9.798, 10.442], [0.985, 2.749, 5.04], [1.237, 5.369, 5.167], [8.335, 1.809, 9.702], [6.233, 7.219, 5.786], [6.572, 4.59, 5.726], [0.334, 4.105, 5.737], [5.65, 6.013, 11.28], [6.027, 4.825, 17.388], [2.366, 8.182, 23.139], [0.603, 3.248, 24.955], [4.115, 7.068, 23.426], [5.86, 5.662, 22.94], [1.66, 8.498, 18.538], [6.418, 7.408, 18.209], [7.619, 0.441, 24.891], [5.634, 10.149, 21.048], [4.111, 3.252, 24.953], [0.609, 0.439, 24.897], [4.109, 1.817, 23.428], [8.078, 5.238, 18.726], [0.615, 7.065, 23.433], [8.9, 5.216, 20.837], [7.607, 3.251, 24.95], [9.543, 8.005, 19.049], [6.461, 0.472, 16.851], [1.125, 2.178, 21.183], [3.8, 4.016, 21.06], [9.357, 4.401, 24.528], [8.139, 7.021, 21.207], [8.244, 4.218, 16.801], [2.353, 0.405, 22.943], [2.71, 1.382, 17.158], [9.07, 9.926, 16.748], [5.753, 3.168, 20.833], [2.357, 4.4, 24.528], [2.332, 0.614, 20.787], [5.859, 2.933, 23.133], [7.497, 0.971, 18.798], [4.107, 5.692, 24.894], [0.605, 1.815, 23.426], [4.121, 8.5, 24.954], [9.971, 1.267, 16.035], [1.319, 3.56, 17.823], [5.86, 4.402, 24.522], [7.614, 8.501, 24.952], [5.865, 8.185, 23.131], [5.296, 9.052, 17.475], [0.044, 4.434, 20.177], [9.358, 5.661, 22.947], [2.129, 7.929, 20.522], [4.337, 1.491, 21.319], [9.368, 9.653, 24.524], [9.368, 8.183, 23.139], [6.029, 10.044, 19.067], [6.898, 1.405, 20.72], [7.558, 3.868, 21.256], [0.62, 8.498, 24.96], [3.726, 10.24, 17.158], [1.812, 3.691, 19.879], [9.257, 8.807, 20.944], [7.61, 1.817, 23.422], [5.868, 9.65, 24.523], [4.252, 2.667, 16.709], [0.328, 8.053, 16.615], [5.862, 0.408, 22.94], [7.606, 5.693, 24.9], [7.615, 7.068, 23.427], [4.112, 0.441, 24.896], [2.356, 2.929, 23.143], [9.363, 0.408, 22.936], [2.351, 5.657, 22.944], [9.708, 3.309, 15.539], [2.642, 1.75, 19.11], [3.979, 7.05, 21.231], [3.653, 9.497, 20.677], [0.609, 5.69, 24.905], [2.366, 9.65, 24.528], [7.434, 9.41, 21.349], [9.357, 2.935, 23.134], [2.256, 5.92, 19.794], [1.511, 4.683, 14.398], [1.335, 2.277, 15.763], [2.242, 7.511, 16.88], [3.964, 5.577, 20.223], [2.647, 8.227, 15.379], [2.039, 5.741, 16.604], [8.572, 2.21, 17.501], [6.048, 8.44, 15.663], [3.033, 0.711, 14.437], [1.5, 7.876, 11.632], [6.72, 1.462, 15.317], [9.09, 10.401, 19.323], [10.253, 9.235, 17.922], [5.61, 1.078, 14.083], [0.901, 9.695, 20.71], [0.875, 4.194, 16.174], [5.012, 5.949, 14.828], [10.047, 5.247, 16.793], [7.727, 5.916, 15.632], [6.431, 6.878, 14.869], [0.774, 0.377, 17.465], [1.809, 0.202, 13.378], [3.751, 4.405, 18.608], [0.422, 7.292, 21.361], [5.756, 5.398, 19.941], [5.876, 2.715, 18.813], [1.024, 6.47, 12.501], [5.247, 8.701, 11.636], [6.882, 3.242, 15.529]]}, "structure_after_r2SCAN": {"cell_angstrom": [10.5, 10.5, 30.0], "elements": "Si O Si O O O O O O Si O O Si O O O Si O O O Si O O O Si O O O O O Si O Si Si Si Si Si Si O O O O O Si Si O O O Si O O Si O Si Si O O Si O Si O O O O Si O O O O O Si O O O O Hf O O O O Hf O O Hf O Hf Hf O O O O O Hf O Hf O Hf O Hf Hf Hf O Hf O Hf O Hf O Hf O O Hf O O Hf O Hf O O O O O O Hf Hf Hf Hf O O O O Hf O O O O O O O O O Hf O O O O O W Ge O O O O O Ge W O W O O W O O O W O W O O O O O O O", "tags": "110101100111101110000000111110101111000111001001001010011001101110010001122221121222121211112112111212122211222112112211121112211222222211112212111111111111111111111111111111", "positions_angstrom": [[5.315, 4.208, 17.845], [0.73, 0.595, 14.514], [9.562, 9.841, 6.327], [10.571, 8.669, 11.452], [8.583, 8.67, 5.719], [9.952, 3.053, 11.48], [2.503, 9.521, 12.531], [3.155, 3.699, 7.883], [9.185, 4.072, 5.623], [4.512, 5.066, 11.273], [3.913, 10.155, 9.776], [9.663, 0.511, 11.366], [7.703, 8.729, 9.385], [2.905, 9.26, 7.615], [2.464, 8.015, 10.117], [6.093, 3.002, 9.981], [2.589, 9.414, 9.231], [1.441, 1.63, 7.318], [7.373, 2.01, 5.802], [2.531, 6.176, 7.332], [7.741, 3.559, 6.254], [5.068, 5.57, 7.612], [2.299, 7.861, 5.392], [6.284, 1.317, 8.074], [5.273, 10.028, 10.637], [1.357, 2.904, 9.637], [9.206, 9.294, 9.353], [4.868, 3.589, 11.937], [4.194, 8.191, 17.59], [8.574, 0.166, 7.344], [6.952, 6.476, 18.645], [7.752, 3.458, 7.909], [2.139, 5.442, 12.93], [7.114, 2.414, 8.923], [5.929, 2.419, 11.518], [8.85, 1.913, 11.194], [7.122, 0.737, 6.817], [2.515, 6.272, 5.715], [0.587, 4.054, 7.338], [1.599, 4.428, 11.792], [5.326, 0.908, 11.478], [3.742, 5.253, 9.817], [2.121, 0.061, 5.414], [1.067, 1.28, 5.749], [6.396, 7.423, 11.602], [4.037, 5.784, 5.238], [10.129, 0.573, 5.415], [1.188, 10.21, 9.611], [3.575, 5.255, 8.167], [0.416, 9.106, 6.839], [7.501, 2.29, 12.015], [7.108, 8.424, 6.418], [7.024, 7.462, 13.099], [5.492, 5.781, 6.052], [1.964, 9.177, 6.289], [6.615, 9.885, 9.726], [8.736, 1.586, 14.766], [1.657, 3.068, 8.054], [7.347, 8.009, 7.978], [1.042, 3.06, 11.212], [7.617, 7.659, 10.58], [6.373, 9.893, 6.259], [3.65, 5.75, 12.46], [1.749, 1.822, 12.045], [10.282, 9.852, 10.403], [0.985, 2.749, 5.04], [1.237, 5.369, 5.167], [8.417, 1.818, 9.649], [6.233, 7.219, 5.786], [6.572, 4.59, 5.726], [0.334, 4.105, 5.737], [5.848, 5.969, 11.221], [6.453, 5.374, 17.446], [2.73, 8.706, 23.156], [0.967, 3.773, 24.971], [4.479, 7.592, 23.442], [6.225, 6.186, 22.957], [2.052, 9.029, 18.525], [6.745, 7.975, 18.205], [7.984, 0.966, 24.908], [5.97, 10.708, 21.054], [4.475, 3.777, 24.969], [0.974, 0.964, 24.914], [4.473, 2.342, 23.444], [8.472, 5.856, 18.765], [0.979, 7.59, 23.449], [9.299, 5.782, 20.865], [7.971, 3.775, 24.967], [9.93, 8.563, 19.113], [6.825, 1.039, 16.824], [1.489, 2.707, 21.207], [4.178, 4.579, 21.078], [9.722, 4.925, 24.544], [8.501, 7.572, 21.236], [8.636, 4.789, 16.87], [2.718, 0.929, 22.959], [3.099, 1.983, 17.226], [9.497, 10.49, 16.84], [6.137, 3.751, 20.892], [2.721, 4.924, 24.544], [2.699, 1.16, 20.802], [6.223, 3.457, 23.149], [7.839, 1.544, 18.849], [4.472, 6.216, 24.91], [0.969, 2.339, 23.442], [4.486, 9.025, 24.971], [10.35, 1.802, 16.135], [1.754, 4.122, 17.855], [6.224, 4.926, 24.538], [7.979, 9.025, 24.969], [6.23, 8.709, 23.147], [5.662, 9.632, 17.44], [0.42, 4.962, 20.176], [9.722, 6.185, 22.963], [2.494, 8.454, 20.515], [4.702, 2.03, 21.341], [9.732, 10.178, 24.54], [9.733, 8.707, 23.156], [6.373, 10.621, 19.06], [7.268, 1.975, 20.759], [7.947, 4.448, 21.269], [0.984, 9.022, 24.976], [4.105, 10.844, 17.147], [2.193, 4.241, 19.938], [9.59, 9.36, 21.008], [7.975, 2.341, 23.438], [6.232, 10.174, 24.539], [4.64, 3.252, 16.748], [0.682, 8.651, 16.678], [6.227, 0.932, 22.957], [7.97, 6.218, 24.916], [7.979, 7.592, 23.443], [4.476, 0.966, 24.912], [2.72, 3.453, 23.159], [9.728, 0.932, 22.952], [2.716, 6.181, 22.961], [10.092, 3.842, 15.627], [3.062, 2.335, 19.173], [4.347, 7.591, 21.238], [4.001, 10.034, 20.676], [0.973, 6.214, 24.921], [2.731, 10.175, 24.544], [7.766, 9.964, 21.344], [9.721, 3.46, 23.151], [2.617, 6.471, 19.809], [1.864, 4.9, 14.394], [1.714, 2.758, 15.834], [2.544, 8.117, 16.776], [4.34, 6.131, 20.216], [2.909, 8.899, 15.288], [2.384, 6.325, 16.439], [8.933, 2.783, 17.576], [6.414, 8.974, 15.608], [3.434, 1.165, 14.262], [1.7, 8.163, 11.71], [7.103, 2.06, 15.319], [9.438, 10.962, 19.371], [10.673, 9.848, 18.083], [5.992, 1.759, 14.044], [1.238, 10.255, 20.593], [1.257, 4.731, 16.223], [5.284, 6.436, 15.104], [10.442, 5.802, 16.851], [8.076, 6.468, 15.664], [6.707, 7.337, 14.917], [1.16, 0.985, 17.623], [2.091, 0.606, 13.402], [4.159, 5.016, 18.621], [0.792, 7.847, 21.38], [6.146, 5.974, 19.979], [6.246, 3.279, 18.861], [1.396, 6.871, 12.778], [5.298, 8.636, 11.504], [7.28, 3.825, 15.577]]}, "run_times": ["melt and quench of 2 cells with the learned potential PET-MAD, 64 runs (174 atoms): 2,269 to 6,109 s each on 4 vCPUs (AMD EPYC, Intel Xeon).", "r²SCAN relaxation, 127 runs (174 atoms): 127 to 1,361 s each on 16 vCPUs (AMD EPYC, Intel Xeon).", "HSE06 single point, 4 runs (174 atoms): 421 to 807 s each on 16 vCPUs (AMD EPYC, Intel Xeon)."]}